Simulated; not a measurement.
{"formula": "Ag3Sn", "space_group": "Pmmn", "property": "a calculation that gave no result", "of": {"calculation": "a search for hops corrected by DFT", "settings": {"ion": "Ag", "by": "interstitial", "directions": 1}}, "method": {"name": "a search for hops corrected by DFT, for the crystal as relaxed in r²SCAN", "program": "UPET 0.3.1, and the DFT code"}, "notes": ["The remaining notes are on the crystal's structure and ground state.", "r²SCAN puts grey tin, the reference for Sn, about 0.1 eV per atom too far below white tin, the metal (against the real difference in Mehl et al., arXiv:2010.07168). So a metal's formation energy can be about 0.1 eV too high for each Sn atom, as our fit to measured intermetallics also finds, with a wide scatter. That changes its energy above the hull only where elemental Sn is a competing phase."], "structure": {"origin_choice": 2, "cell": {"a": 4.801, "b": 6.005, "c": 5.219}, "sites": [["Ag", "2a", 0.25, 0.25, 0.1731], ["Ag", "4e", 0.25, 0.0004, 0.6623], ["Sn", "2b", 0.25, 0.75, 0.1679]], "relaxed_in": "r²SCAN", "starting_structure": "a measured one from the Crystallography Open Database"}, "ground_state": {"method": "r²SCAN", "program": "dft", "energy_above_hull_meV_per_atom": 19, "magnetic_order": "none"}, "notes_on_the_results": {"notes": ["No barrier is given for interstitial Ag, since what the learned potential takes for a saddle is, in DFT, lower than the place that it leads from, so the true saddle wasn't found. The search ran in the learned potential PET-MAD, in a supercell of 64 atoms that repeats every 11.3 Å, with the crystal's lattice held. The interstitial is neutral, since the crystal is a metal. As the potential relaxes it, without DFT, the interstitial can rest in several forms. Form A is at (0.51, 0.04, 0.11), with 6 Ag at 2.55 to 2.97 Å and 2 Sn at 2.60 Å. Form B, which is 0.03 eV higher, is a pair of Ag atoms 2.55 Å apart that share one Ag1 site. Form C, which is 0.04 eV higher, is a pair of Ag atoms 2.55 Å apart that share one Ag2 site. Form D, which is 0.10 eV lower, is a pair of Ag atoms 2.54 Å apart that share one Ag1 site. In r²SCAN, with the potential's correction for the cell's size, form D is the lowest, and form A is 0.12 eV higher, form B is 0.16 eV higher and form C is 0.18 eV higher. Energies are counted from the interstitial's lowest form, and the potential's values, with the same correction for the cell's size, are in brackets. Those, and the lengths of the hops, come from structures that the potential relaxed and DFT didn't. The interstitial's hops calculated in r²SCAN are one from form D to form C, in which 3 atoms move together, by 1.51, 1.45 and 0.93 Å, with its saddle at 0.01 eV (0.13); one from form B to form C, in which 3 atoms move together, by 1.71, 1.45 and 1.43 Å, at 0.01 eV (0.13); one from form C to form C, in which the interstitial only turns in place, 2 atoms moving by 1.80 and 1.80 Å, at 0.01 eV (0.13); one from form D to form C, in which 3 atoms move together, by 1.75, 1.45 and 0.93 Å, at 0.03 eV (0.13); one from form B to form B, in which the interstitial only turns in place, 2 atoms moving by 0.78 and 0.78 Å, at 0.11 eV (0.13); one from form D to form B, in which 2 atoms move together, by 1.23 and 1.05 Å, at 0.12 eV (0.14); one from form B to form C, in which 3 atoms move together, by 1.43, 1.11 and 1.03 Å, at 0.12 eV (0.13); one from form A to form B, in which 2 atoms move together, by 1.43 and 0.93 Å, at 0.12 eV (0.13); one from form A to form B, in which 2 atoms move together, by 1.99 and 1.43 Å, at 0.15 eV (0.18); one from form A to form B, of 1.13 Å, at 0.16 eV (0.14); one from form C to form C, in which 3 atoms move together, by 1.45, 1.45 and 0.76 Å, at 0.19 eV (0.14); one from form A to form A, of 1.23 Å, at 0.20 eV (0.22). For the form that is 0.12 eV higher, the form that is 0.18 eV higher, the lowest interstitial, the saddle at 0.16 eV, the saddle at 0.20 eV, the saddle at 0.12 eV, the saddle at 0.19 eV, the saddle at 0.01 eV and the saddle at 0.01 eV, DFT's energy is that of a structure which the potential relaxed and DFT didn't. The potential's own energies, on structures that it relaxed and DFT didn't, give 0.13 eV. Taken as they stand, DFT's give a path in the ab plane at 0.18 eV, which includes −0.01 eV for the cell's size, from structures that the potential relaxed and DFT didn't. That figure fails a check, so it may be far off, and doesn't count as a value. In the supercell the potential has 0.06 eV for the saddle that limits its own easiest path, and on the same structures, with no atom moved, a second potential, PET-OMat, has 0.05 eV."]}, "run_times": {"this_calculation": ["The learned potential PET-MAD, relaxations and nudged elastic bands for an interstitial's hops (65 atoms, at least 14 paths, minima and saddles relaxed again with 257 atoms): 16 min on 16 vCPUs (Intel Xeon).", "The learned potential PET-MAD, finite-difference Hessian to precondition DFT's steps, 16 runs (65 atoms): 31 to 54 s each on 4 vCPUs (AMD EPYC), summing to 11 min.", "r²SCAN single point, 23 runs (65 atoms, 45 k-points): 87 s to 6.0 min each on 16 vCPUs, summing to 57 min.", "Together these used 20 vCPU-hours."]}}